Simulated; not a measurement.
{"formula": "Ti2RhAl", "space_group": "F-43m", "property": "magnetic ground state among collinear orders", "method": {"name": "r²SCAN", "program": "dft", "known_error": "On metals with no moment on V to Ni or in an f shell in our tests, it told rightly whether a magnet has a net moment or is an antiferromagnet in 4 of 7, gave moments to 7 of 18 that have no magnetic order, and made weak magnets' moments several times too large. Its competing phases and elements may have used any of our builds. Put on one zero, their energies agreed within 0.13 meV per atom in nine of ten, but about one magnetic run in fifty ended in another state."}, "notes": ["The moments are spins alone, and a site's is that within a sphere whose radius is about 0.4 of its atom's shortest bond.", "A label such as Ti1 counts that element's sites, in the structure's order.", "The polarisation is averaged over about 0.1 eV.", "r²SCAN can give a metal moments that are too large, or that the real one lacks, and can choose the wrong order."], "caution": "Some of these results are doubtful; see the notes after them.", "structure": {"cell": {"a": 6.237}, "sites": [["Ti", "4a", 0, 0, 0], ["Ti", "4c", 0.25, 0.25, 0.25], ["Rh", "4b", 0.5, 0.5, 0.5], ["Al", "4d", 0.75, 0.75, 0.75]], "relaxed_in": "r²SCAN", "starting_structure": "a calculated one from the Open Quantum Materials Database"}, "values": {"magnetic_order": "ferromagnetic", "kind_of_order_is_decided_in_this_method": true, "net_moment_μB_per_formula_unit": 2.09, "magnetisation_T": 0.4, "site_moments_μB": {"Ti1": 1.16, "Ti2": 0.63, "Rh": -0.12}, "spin_polarisation_at_fermi_level_percent": 76, "list_of_orders": [{"order": "parallel spins", "energy_meV_per_magnetic_atom": 0}, {"order": "spins opposed in 1/4 of the Ti1–Ti2 pairs at 2.70 Å, half of the Ti1–Ti1 pairs at 4.41 Å and none of the Ti2–Ti2 pairs at 4.41 Å", "energy_meV_per_magnetic_atom": 40}, {"order": "spins opposed in 1/4 of the Ti1–Ti2 pairs at 2.70 Å, half of the Ti1–Ti1 pairs at 4.41 Å and half of the Ti2–Ti2 pairs at 4.41 Å", "energy_meV_per_magnetic_atom": 43}]}, "ground_state": {"method": "r²SCAN", "program": "dft", "energy_above_hull_meV_per_atom": 72}, "notes_on_the_results": {"notes": ["By their coarse meshes of k-points, the list's energies can be several meV off.", "This is the lowest state found from 11 collinear starts. The list's distances and energies, per Ti, are from rougher runs with fewer k-points, on the structure relaxed from parallel spins. With the two compared states relaxed and with the full k-points, the best other state (spins opposed in 1/4 of the Ti1–Ti2 pairs at 2.70 Å, half of Ti1–Ti1 at 4.41 Å and half of Ti2–Ti2 at 4.41 Å) lies 33 meV per Ti higher. The list leaves out further states, from +57 up.", "It isn't a half-metal: the minority spin has a gap of 0.67 eV, but the Fermi level lies 0.16 eV below it."]}}